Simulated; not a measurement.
{"formula": "BaLa2Ni9", "space_group": "R-3m", "property": "relaxed structure and formation energy", "method": {"name": "r²SCAN", "program": "dft", "known_error": "On magnetic metals in our tests, it missed measured formation enthalpies by 0.08 eV per atom and volumes by 2% on average. Its competing phases and elements may have used any of our builds. Put on one zero, their energies agreed within 0.13 meV per atom in nine of ten, but about one magnetic run in fifty ended in another state."}, "notes": ["A learned potential took the relaxation's first steps, and DFT finished it. No distortion of lower symmetry was looked for, except any that an order of spins or orbitals brings, so the crystal may be unstable against one.", "The hull is built from a list of measured and predicted phases of these elements, in the same method. Most of those were relaxed by a learned potential and then loosely by DFT, which in a few left the potential's cell as it was.", "In our tests the cohesive energies of 22 transition metals missed by 0.4 eV per atom on average, and a compound carries its elements' errors in proportion.", "The states at the Fermi level are averaged over about 0.1 eV.", "A label such as Ni1 counts that element's sites, in the structure's order.", "Our list of phases has no other structure of this formula, so none was compared."], "caution": "Some of these results are doubtful; see the notes after them.", "values": {"formation_energy_eV_per_atom": -0.1, "energy_above_hull_meV_per_atom": 121, "cohesive_energy_eV_per_atom": 4.41, "band_gap_eV": 0.0, "states_at_fermi_level_per_eV_per_atom": 0.61, "unenhanced_sommerfeld_coefficient_mJ_per_K2_per_mol_of_atoms": 1.45, "density_g_per_cm3": 8.49, "volume_Å3_per_atom": 15.38, "magnetic_order": "ferromagnetic", "kind_of_order_is_decided_in_this_method": false, "net_moment_μB_per_formula_unit": 1.55, "dimensions_of_bonding": 3, "is_polar": false, "nearest_neighbours_Å": {"Ni–Ni": 2.45, "La–Ni": 2.9, "Ba–Ni": 2.95}, "neighbours": {"Ba": "18 Ni (6 at 2.95 and 12 at 3.24 Å) and 2 La at 3.36 Å", "La": "12 Ni (6 at 2.90, 3 at 3.04 and 3 at 3.19 Å), 3 La at 3.29 Å and 1 Ba at 3.36 Å", "Ni1": "6 Ni at 2.56 Å and 6 La at 3.04 Å [icosahedron]", "Ni2": "9 Ni (3 at 2.45, 3 at 2.51 and 3 at 2.95 Å) and 3 Ba at 2.95 Å", "Ni3": "7 Ni at 2.45 to 2.56 Å, 3 La (2 at 2.90 and 1 at 3.19 Å) and 2 Ba at 3.24 Å [icosahedron]"}, "lowest_mixture_of_other_formulas": [{"formula": "LaNi5", "space_group": "P6/mmm", "share_of_atoms": 0.583, "formation_energy_eV_per_atom": -0.235, "structure_is_from": "the Materials Project"}, {"formula": "La5Ni19", "space_group": "R-3m", "share_of_atoms": 0.333, "formation_energy_eV_per_atom": -0.252, "structure_is_by_analogy": true}, {"formula": "Ba", "share_of_atoms": 0.083}], "energy_above_that_mixture_meV_per_atom": 121}, "structure": {"cell": {"a": 5.104, "c": 24.54}, "sites": [["Ba", "3a", 0, 0, 0], ["La", "6c", 0, 0, 0.1371], ["Ni", "3b", 0, 0, 0.5], ["Ni", "6c", 0, 0, 0.3317], ["Ni", "18h", 0.1674, 0.8326, 0.2521]], "relaxed_in": "r²SCAN", "before_relaxation": {"source": "a guess, made by putting other elements into a known structure and scaling its cell", "space_group": "R-3m", "cell": {"a": 5.13, "c": 24.609}, "sites": [["Ba", "3a", 0, 0, 0], ["La", "6c", 0, 0, 0.1418], ["Ni", "3b", 0, 0, 0.5], ["Ni", "6c", 0, 0, 0.3329], ["Ni", "18h", 0.1648, 0.8352, 0.2474]]}}, "notes_on_the_results": {"notes": ["The formation energy is relative to bcc Ba, double hcp La and ferromagnetic fcc Ni.", "The magnetic order is undecided, since the lowest states are too close to rank with confidence. DFT often gives a metal weak moments that the real one lacks, so this one's may not be real."]}, "run_times": {"relaxation_and_ground_state": ["The learned potential PET-OMat, first guess at the structure, which DFT may not use (12 atoms): 12 s on 4 vCPUs (AMD EPYC).", "r²SCAN single point, 6 runs (12 atoms): from 19 s (49 k-points, spin-polarised) to 44 s (256 k-points, spin-polarised, light settings) on 4 vCPUs (Intel Xeon), summing to 3.2 min.", "r²SCAN single point, 26 runs (spin-polarised): from 10 s (12 atoms, 256 k-points, light settings) to 3.7 min (24 atoms, 128 k-points, light settings) on 16 vCPUs, summing to 13 min.", "r²SCAN relaxation (12 atoms, 242 k-points, spin-polarised, 5 steps): 11 s on 16 vCPUs (AMD EPYC).", "r²SCAN single point, 2 runs (12 atoms, 256 k-points, spin-polarised, light settings): 8.5 to 11 min each on 4 vCPUs (Intel Xeon).", "r²SCAN single point, 4 runs (12 atoms, 256 k-points, spin-polarised, light settings): 4.2 to 5.3 min each on 16 vCPUs, summing to 19 min.", "r²SCAN single point with band energies (12 atoms, 512 k-points, bands at 150 k-points, spin-polarised): 40 s on 16 vCPUs (Intel Xeon).", "Together these used 10 vCPU-hours."]}}